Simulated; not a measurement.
{"material": "amorphous SiO₂/largely crystalline HfO₂ with an oxide layer of 75% Ce and 25% Ta", "family": "dipole layers between amorphous silica and largely crystalline hafnia", "design": {"dopant": "Ce", "codopant": "Ta", "share": 25}, "added_cations_1e14_per_cm2": {"Ce": 5.44, "Ta": 1.81}, "method": "Learned potentials made this structure. NEP89 quenched the two films, and PET-MAD relaxed them, and then, with every mass set to 25 u, melted the middle of the stack at 5000 K, held it at 3200 K for 4.5 ps, cooled it to 1400 K in 9 ps and then to 100 K, and relaxed it. r²SCAN at 500 eV (PAW, Γ point, dipole correction) then relaxed it for up to 12 steps, towards 0.12 eV/Å. Atoms tagged 0 stayed where the potentials put them, and those tagged 2 moved as one body. The undoped stacks' and crystalline oxides' values were calculated beforehand in the DFT code, with the same PAW files. A threshold shift is the vacuum step of a blank, which is the same stack with a layer of HfO₂, less this stack's.", "check_against_measurements": "This method missed its check: for six elements, differences between mean shifts were 0.32 V off, where 0.25 was allowed and predicting no change gives 0.44. That supports a large change's direction, and not its size. The other quantities are unchecked. No measured shift was compared for Ce.", "limits": "There is no silicon channel, gate metal or fixed charge, and the layer was put at the interface by hand. The potentials have no explicit long-range electrostatics. PET-MAD's energies favour large dipoles more than r²SCAN's do, so it probably exaggerates differences between layers. The slab's free faces can set its gap. The melt's height is fixed by an assumed volume for each oxide, which the added thickness mostly repeats.", "note": "This is one small glass. Its step scatters from glass to glass by 0.6 to 1.2 V, depending on the layer, so only the mean of many is a prediction. A state's shares are as the DFT code divides it among the atoms, and another division would give other shares.", "zero_of_the_shifts": "The blank only adds HfO₂ to HfO₂, which should shift nothing, yet its vacuum step lies 0.26 ± 0.05 V from that of the stack with no layer, for an unknown cause. So the zero of these shifts is unsure by about that much, and those from the blank were mostly more negative than the measured ones.", "threshold_shift_of_all_cells_V": {"mean": -0.373, "standard_error": 0.055, "cells": 120, "mean_from_the_stack_with_no_layer": -0.098}, "r2SCAN": {"vacuum_step_hafnia_less_silica_eV": -0.993, "slab_gap_eV": 0.977, "highest_filled_state_shares": {"Si": 0.0, "O": 0.94, "Hf": 0.04, "Ce": 0.02, "Ta": 0.0}, "lowest_empty_state_shares": {"Si": 0.0, "O": 0.03, "Hf": 0.0, "Ce": 0.96, "Ta": 0.0}, "threshold_shift_V": -0.802, "largest_force_left_eV_per_angstrom": 0.251, "dopants": {"Ce": {"effective_coordination_number": 4.9, "oxygen_bond_angstrom": 2.228, "share_of_its_oxygens_on_Si": 0.34, "share_of_its_oxygens_on_Hf": 0.66}, "Ta": {"effective_coordination_number": 6.08, "oxygen_bond_angstrom": 2.007, "share_of_its_oxygens_on_Si": 0.0, "share_of_its_oxygens_on_Hf": 0.83}}, "Si_O_Si_bridges": 43, "oxygens_on_one_Si": 10, "O_O_bonds": 0}, "structure_from_the_learned_potentials": {"cell_angstrom": [10.5, 10.5, 29.0], "elements": "Si O O Si O O Si O O O O O O O O O O O Si Si O Si O O O O Si Si O O Si O O Si Si O Si O Si Si O O O O Si Si O O O O O O O Si Si O O O Si Si Si O O Si O O O Si O O O Si O O O O Hf O O O O Hf O O O O Hf O O O O O O Hf O Hf O O Hf O O O O Hf Hf Hf Hf Hf O Hf Hf Hf Hf O Hf Hf Hf O Hf O O O O Hf O Hf O O O O O O O O O O Hf O O Hf O Hf O O O Ce Ta O O O O Ta O O O O Ce Ce O O O O O O O Ce O Ce Ce", "tags": "0010011010001101100100001001101110110010011110000110110111001001011101011112112111121122221212222122122211212111212211221112211122121222112221121111111111111111111111111", "positions_angstrom": [[9.808, 4.388, 5.927], [6.827, 3.411, 7.721], [9.915, 6.789, 12.038], [0.954, 9.727, 6.375], [6.502, 7.398, 5.379], [4.698, 6.628, 9.952], [2.917, 4.448, 8.998], [2.878, 5.903, 8.283], [8.598, 7.368, 9.733], [0.759, 0.532, 5.389], [5.803, 4.938, 5.931], [9.678, 7.114, 7.382], [2.816, 5.525, 20.198], [4.455, 10.345, 10.764], [9.866, 4.404, 7.542], [3.061, 8.405, 9.024], [8.672, 1.39, 11.691], [4.779, 7.23, 7.216], [6.358, 0.833, 6.363], [8.54, 10.46, 10.937], [8.28, 4.0, 5.533], [10.03, 7.358, 5.819], [0.396, 3.266, 5.434], [7.738, 0.859, 7.261], [6.284, 4.122, 10.436], [0.888, 8.255, 5.693], [6.811, 3.658, 6.124], [10.021, 6.908, 10.43], [1.931, 9.98, 10.883], [4.859, 0.7, 7.079], [10.457, 4.116, 8.988], [2.696, 7.415, 11.423], [6.291, 3.947, 13.387], [3.263, 0.778, 7.513], [5.839, 3.304, 9.06], [2.938, 4.829, 10.609], [3.914, 7.117, 8.559], [10.159, 9.804, 7.397], [5.81, 0.704, 10.741], [6.037, 6.415, 6.574], [4.265, 3.652, 8.54], [0.575, 4.874, 13.572], [5.882, 1.745, 9.493], [1.519, 3.666, 8.826], [3.747, 6.181, 11.236], [0.844, 1.93, 6.239], [7.196, 6.24, 7.732], [6.655, 10.052, 5.382], [10.175, 5.834, 5.253], [3.01, 1.871, 11.658], [10.456, 5.459, 9.889], [2.39, 1.992, 6.802], [0.603, 7.99, 9.963], [3.044, 0.633, 10.631], [7.415, 8.677, 5.776], [8.447, 3.943, 12.075], [9.514, 3.073, 9.786], [3.012, 1.07, 9.072], [9.21, 0.554, 7.908], [8.287, 7.394, 8.151], [9.399, 2.794, 11.389], [6.299, 2.237, 5.518], [8.869, 8.301, 5.131], [2.086, 8.467, 10.344], [10.222, 1.77, 7.439], [6.938, 6.16, 12.096], [5.898, 1.544, 12.093], [6.899, 4.545, 11.944], [7.6, 8.695, 7.418], [9.189, 0.224, 9.479], [2.43, 9.941, 7.043], [10.42, 6.346, 13.556], [6.442, 5.59, 20.173], [9.681, 0.656, 20.11], [6.329, 0.248, 20.17], [6.325, 9.124, 23.857], [5.172, 1.928, 13.832], [2.808, 7.985, 19.496], [2.827, 9.127, 23.859], [6.36, 7.234, 15.257], [8.445, 3.313, 18.744], [7.927, 1.566, 19.65], [9.164, 1.891, 15.758], [4.572, 6.721, 21.855], [4.206, 0.473, 14.783], [0.967, 7.363, 14.22], [4.57, 2.723, 23.431], [9.824, 6.685, 23.816], [1.074, 9.446, 22.046], [2.824, 3.872, 23.869], [6.762, 1.667, 14.996], [6.321, 1.43, 23.802], [9.948, 8.091, 19.83], [2.824, 0.061, 22.326], [1.066, 1.475, 21.846], [6.326, 0.062, 22.329], [4.57, 1.471, 21.845], [9.82, 5.521, 20.141], [9.825, 0.065, 22.332], [9.825, 9.129, 23.864], [7.815, 8.426, 17.949], [4.575, 9.444, 22.04], [8.074, 1.474, 21.85], [4.576, 7.977, 23.436], [8.535, 7.246, 16.31], [8.19, 7.19, 19.776], [1.071, 2.723, 23.436], [1.145, 7.014, 19.807], [6.319, 3.872, 23.859], [9.92, 4.651, 18.254], [4.492, 1.544, 19.796], [6.556, 4.472, 18.44], [8.077, 7.978, 23.436], [7.618, 0.536, 17.958], [6.322, 5.312, 22.335], [2.822, 5.313, 22.341], [3.406, 0.696, 16.692], [9.392, 4.9, 16.308], [1.074, 7.979, 23.441], [9.822, 1.433, 23.806], [10.354, 7.668, 16.75], [4.681, 0.282, 18.204], [8.424, 9.052, 15.158], [9.824, 5.315, 22.342], [8.077, 6.723, 21.854], [7.897, 0.314, 15.974], [1.214, 5.837, 18.118], [2.986, 5.313, 16.236], [8.075, 4.197, 22.049], [8.078, 9.446, 22.044], [0.852, 3.279, 18.313], [2.824, 6.684, 23.812], [8.091, 5.963, 18.121], [2.82, 1.43, 23.797], [1.073, 4.199, 22.054], [6.327, 6.682, 23.806], [2.774, 4.249, 18.148], [3.843, 7.223, 14.716], [4.569, 4.194, 22.044], [8.072, 2.726, 23.436], [9.821, 3.874, 23.868], [4.489, 6.853, 19.67], [3.035, 2.841, 19.647], [1.07, 6.726, 21.858], [2.876, 0.285, 20.264], [1.175, 1.316, 19.394], [4.998, 8.73, 15.134], [8.939, 6.477, 14.316], [1.637, 0.501, 17.529], [6.094, 9.734, 16.377], [5.007, 7.979, 17.98], [6.181, 9.362, 18.468], [6.535, 4.322, 16.342], [6.334, 8.176, 20.037], [4.644, 5.22, 18.348], [3.53, 2.663, 17.064], [7.611, 7.99, 13.071], [4.742, 5.281, 14.969], [6.086, 2.772, 19.434], [3.258, 9.121, 16.171], [0.38, 2.751, 11.988], [5.779, 9.141, 13.481], [6.977, 10.108, 10.629], [8.97, 9.286, 11.934], [4.096, 5.53, 12.646], [1.904, 7.36, 16.128], [3.711, 3.299, 14.144], [2.167, 3.674, 12.634], [8.264, 3.589, 15.063]]}, "structure_after_r2SCAN": {"cell_angstrom": [10.5, 10.5, 29.0], "elements": "Si O O Si O O Si O O O O O O O O O O O Si Si O Si O O O O Si Si O O Si O O Si Si O Si O Si Si O O O O Si Si O O O O O O O Si Si O O O Si Si Si O O Si O O O Si O O O Si O O O O Hf O O O O Hf O O O O Hf O O O O O O Hf O Hf O O Hf O O O O Hf Hf Hf Hf Hf O Hf Hf Hf Hf O Hf Hf Hf O Hf O O O O Hf O Hf O O O O O O O O O O Hf O O Hf O Hf O O O Ce Ta O O O O Ta O O O O Ce Ce O O O O O O O Ce O Ce Ce", "tags": "0010011010001101100100001001101110110010011110000110110111001001011101011112112111121122221212222122122211212111212211221112211122121222112221121111111111111111111111111", "positions_angstrom": [[9.808, 4.388, 5.927], [6.827, 3.411, 7.721], [10.024, 6.916, 11.901], [0.954, 9.727, 6.375], [6.502, 7.398, 5.379], [4.691, 6.633, 9.955], [2.934, 4.454, 9.01], [2.878, 5.903, 8.283], [8.614, 7.401, 9.721], [0.759, 0.532, 5.389], [5.803, 4.938, 5.931], [9.678, 7.114, 7.382], [3.205, 6.059, 19.816], [4.474, 10.374, 10.776], [9.866, 4.404, 7.542], [3.118, 8.444, 9.002], [8.657, 1.496, 11.67], [4.779, 7.23, 7.216], [6.358, 0.833, 6.363], [8.582, 10.562, 10.924], [8.28, 4.0, 5.533], [10.03, 7.358, 5.819], [0.396, 3.266, 5.434], [7.738, 0.859, 7.261], [6.328, 4.156, 10.373], [0.888, 8.255, 5.693], [6.811, 3.658, 6.124], [10.09, 6.98, 10.305], [1.958, 9.99, 10.883], [4.859, 0.7, 7.079], [10.512, 4.148, 8.964], [2.622, 7.399, 11.343], [6.343, 4.103, 13.239], [3.263, 0.778, 7.513], [5.84, 3.308, 9.036], [2.964, 4.812, 10.628], [3.914, 7.117, 8.559], [10.159, 9.804, 7.397], [5.829, 0.722, 10.703], [6.037, 6.415, 6.574], [4.265, 3.652, 8.54], [0.627, 5.018, 13.452], [5.893, 1.744, 9.447], [1.554, 3.664, 8.805], [3.721, 6.205, 11.225], [0.844, 1.93, 6.239], [7.196, 6.24, 7.732], [6.655, 10.052, 5.382], [10.175, 5.834, 5.253], [2.971, 1.927, 11.603], [10.53, 5.52, 9.81], [2.39, 1.992, 6.802], [0.629, 8.076, 9.78], [3.056, 0.654, 10.626], [7.415, 8.677, 5.776], [8.52, 4.069, 12.0], [9.627, 3.102, 9.809], [3.028, 1.073, 9.068], [9.21, 0.554, 7.908], [8.287, 7.394, 8.151], [9.464, 2.863, 11.398], [6.299, 2.237, 5.518], [8.869, 8.301, 5.131], [2.092, 8.505, 10.275], [10.222, 1.77, 7.439], [7.003, 6.266, 11.971], [5.935, 1.632, 12.001], [6.967, 4.667, 11.819], [7.6, 8.695, 7.418], [9.218, 0.299, 9.476], [2.43, 9.941, 7.043], [10.587, 6.535, 13.39], [6.765, 6.112, 19.778], [9.998, 1.14, 19.763], [6.65, 0.758, 19.785], [6.661, 9.661, 23.471], [5.51, 2.18, 13.757], [3.171, 8.473, 19.019], [3.163, 9.664, 23.473], [6.75, 7.561, 15.115], [8.812, 3.792, 18.447], [8.247, 2.064, 19.327], [9.656, 2.204, 15.396], [4.908, 7.258, 21.469], [4.597, 0.699, 14.721], [1.218, 7.523, 13.938], [4.906, 3.261, 23.045], [10.16, 7.222, 23.43], [1.41, 9.983, 21.66], [3.16, 4.409, 23.483], [7.225, 1.973, 14.728], [6.657, 1.968, 23.416], [10.301, 8.632, 19.474], [3.16, 0.598, 21.94], [1.402, 2.013, 21.46], [6.662, 0.599, 21.943], [4.906, 2.008, 21.46], [10.144, 6.078, 19.785], [10.161, 0.602, 21.946], [10.161, 9.666, 23.478], [8.248, 8.924, 17.665], [4.911, 9.981, 21.654], [8.41, 2.012, 21.464], [4.912, 8.515, 23.05], [8.792, 7.713, 16.043], [8.562, 7.685, 19.416], [1.407, 3.26, 23.05], [1.477, 7.582, 19.452], [6.655, 4.409, 23.473], [10.284, 5.11, 17.952], [4.76, 2.089, 19.325], [6.912, 4.929, 18.11], [8.413, 8.515, 23.05], [7.986, 0.998, 17.639], [6.658, 5.849, 21.949], [3.158, 5.85, 21.956], [3.61, 0.999, 16.489], [9.842, 5.107, 16.021], [1.41, 8.517, 23.055], [10.158, 1.97, 23.421], [10.677, 8.009, 16.472], [4.972, 0.561, 17.895], [8.782, 9.401, 14.831], [10.16, 5.852, 21.956], [8.413, 7.261, 21.468], [8.383, 0.665, 15.682], [1.567, 6.297, 17.848], [3.169, 5.389, 15.99], [8.411, 4.735, 21.663], [8.414, 9.984, 21.658], [1.22, 3.753, 18.023], [3.16, 7.222, 23.426], [8.446, 6.408, 17.756], [3.156, 1.967, 23.411], [1.409, 4.736, 21.668], [6.663, 7.219, 23.421], [3.097, 4.714, 18.09], [4.196, 7.437, 14.754], [4.905, 4.732, 21.658], [8.408, 3.263, 23.05], [10.157, 4.412, 23.482], [4.877, 7.381, 19.237], [3.283, 3.405, 19.634], [1.406, 7.263, 21.472], [3.209, 0.789, 19.852], [1.471, 1.803, 19.084], [5.277, 9.038, 15.158], [9.134, 6.716, 14.17], [1.797, 0.92, 17.176], [6.574, 10.142, 16.079], [5.462, 8.42, 17.486], [6.582, 9.901, 18.141], [6.881, 4.632, 16.044], [6.642, 8.674, 19.656], [4.996, 5.711, 17.9], [3.992, 2.848, 17.327], [7.682, 8.138, 12.914], [4.969, 5.457, 14.913], [6.431, 3.263, 19.106], [3.479, 9.437, 16.004], [0.368, 2.786, 12.15], [5.895, 9.273, 13.393], [7.023, 10.144, 10.652], [9.11, 9.403, 11.866], [4.104, 5.642, 12.657], [2.158, 7.6, 15.854], [3.86, 3.326, 14.156], [2.251, 3.667, 12.712], [8.712, 3.915, 14.767]]}, "run_times": ["melt and quench of 2 cells with the learned potential PET-MAD, 64 runs (169 atoms): 2,068 to 5,326 s each on 4 vCPUs (AMD EPYC, Intel Xeon).", "r²SCAN relaxation, 127 runs (169 atoms): 461 to 5,617 s each on 16 vCPUs (AMD EPYC, Intel Xeon).", "HSE06 single point, 4 runs (169 atoms): 771 to 1,297 s each on 16 vCPUs (AMD EPYC, Intel Xeon)."]}